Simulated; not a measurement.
{"formula": "Ba4SbAsO", "space_group": "I4mm", "property": "large polarons", "method": {"name": "r²SCAN+rVV10, by Fröhlich's model and Feynman's solution of it, from the band masses, the Born charges and the vibrations at Γ, with the response to a field in r²SCAN", "program": "dft", "known_error": "In our tests on six simple semiconductors and halides, the electrons' coupling lay within 20% of the value that follows from measurements in five (listed by Devreese, arXiv:cond-mat/0004497) and was half of it in CuCl (whose measured phonon we took from memory), and holes, edges of d or f bands and compounds of Pb, Bi or Po weren't tested."}, "notes": ["Spin–orbit coupling is left out. Where an edge is made of the levels of Sb or As, other than s levels, it can change that carrier's mass severalfold, and the other values change with the mass.", "Masses are in electron masses, at the polar phonons' energy from each band edge, and α is the Fröhlich coupling. The model leaves out short-range forces, which can trap a carrier whatever its α.", "Here k is in the reciprocal vectors of the cell that is given.", "The remaining notes are on the crystal's structure and ground state.", "Without spin–orbit coupling, a narrow gap in r²SCAN+rVV10 of a compound of Sb, Te, Hg or Tl can be too wide as well as too narrow.", "With spin–orbit coupling a gap in r²SCAN+rVV10 is usually too narrow, so it needn't be nearer the real one than the gap without."], "caution": "Some of these results are doubtful; see the notes after them.", "structure": {"cell": {"a": 5.152, "c": 18.189}, "sites": [["Ba", "2a", 0, 0, 0], ["Ba", "2a", 0, 0, 0.3555], ["Ba", "4b", 0, 0.5, 0.163], ["Sb", "2a", 0, 0, 0.8051], ["As", "2a", 0, 0, 0.5342], ["O", "2a", 0, 0, 0.1422]], "relaxed_in": "r²SCAN+rVV10", "starting_structure": "a calculated one from the Open Quantum Materials Database"}, "values": {"electron_frohlich_coupling": 1.23, "electron_polaron_binding_meV": 26, "electron_polaron_mass_m_e": 0.33, "hole_frohlich_coupling": 1.5, "hole_polaron_binding_meV": 32, "hole_polaron_mass_m_e": 0.52, "mean_longitudinal_polar_phonon_meV": 21}, "ground_state": {"method": "r²SCAN+rVV10", "program": "dft", "energy_above_hull_meV_per_atom": 0, "magnetic_order": "none"}, "notes_on_the_results": {"notes": ["ε∞ is 7.72 and ε₀ is 25.8, and 1/ε∞ − 1/ε₀, as a mean over directions, is 0.0896. The longitudinal polar modes that screen most lie between 12 and 35 meV.", "Electrons, at the zone-boundary point k = (0, 0, 1): the conductivity mass is 0.25, and α uses ⟨√m⟩² = 0.28. Summed over the polar modes, α is 1.23, and with a mean phonon of 21 meV the length √(ħ/2mω) is 25.5 Å. The polaron is bound by 26.1 meV, and its mass is 0.33. With the band's anisotropy, the coupling is taken to add to the polaron's mass as α = 1.42 would in a round band. By direction and band, the masses run from about 0.18 to 0.83 or more, so one mass stands for them only roughly.", "Holes, at the zone-boundary point k = (0, 0, 1): the conductivity mass is 0.37, and α uses ⟨√m⟩² = 0.42, over 2 bands. Summed over the polar modes, α is 1.50, and with a mean phonon of 21 meV the length √(ħ/2mω) is 20.8 Å. The polaron is bound by 32.1 meV, and its mass is 0.52. With the band's anisotropy, the coupling is taken to add to the polaron's mass as α = 1.84 would in a round band. The bands' mixing, which is left out, would make the polaron heavier. By direction and band, the masses run from about 0.14 to 1.5 or more, so one mass stands for them only roughly.", "With so narrow a calculated gap, ε∞ and a light band's mass can be far off, and the polarons' values with them."]}, "run_times": {"this_property": ["r²SCAN+rVV10 finite-difference Γ-point phonons with their ground state (7 atoms, 100 k-points): 48 s on 16 vCPUs (AMD EPYC).", "r²SCAN DFPT permittivity and Born charges with their ground state (7 atoms, 100 k-points, 600-point k-mesh for the density and further k-points of its own for the field's response): 65 s on 16 vCPUs (AMD EPYC).", "r²SCAN+rVV10 single point with band energies (7 atoms, 75 k-points, bands at 49 k-points): 21 s on 4 vCPUs (AMD EPYC).", "Together these used 32 vCPU-minutes."]}}